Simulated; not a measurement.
{"formula": "GaAl3P4", "space_group": "P-43m", "property": "a dopant's or impurity's charge states, levels and formation energy", "of": {"defect": "interstitial Na"}, "series": ["Guests between the atoms in GaAl3P4 (P-43m)", "Na between the atoms in different crystals"], "results": {"r²SCAN": {"method": {"name": "r²SCAN supercell at one k-point, searched from several starting structures in PBEsol, corrected for its size, and set against HSE06's band edges, with the energies of the states that are stable or nearly so from a larger supercell of 96 atoms", "program": "VASP 6.6.1 for the supercells and the alignment of the band edges, and our DFT code for the host's permittivities, gap in HSE06 and competing phases, with our own scripts for the search, the relaxations and the size correction", "known_error": "As it's run here, against 10 measured levels of interstitials (all in Si or Ge), this method was 0.08 eV off on average, or 7% of the gap (18% at worst), where guessing mid-gap is 27% off. Any that it didn't find in the gap (2) count as at its edge. That passed our mark. The tests of the method as it's run here weren't blind: the calculation, and our rules for which values count, were refined after results on those cases had been seen, though nothing was fitted to them. Formation energies were checked only for 8 interstitial 3d metals in Si, and were 0.43 eV (16%) from measured ones on average, and mostly too low.", "formation_energies": "They are VASP's, all raised by 0.04 eV, which is our DFT code's difference from it on single points at a charge of +1, each with its own elements. That is because VASP's PAW files here are lighter."}, "values": {"host_band_gap_in_HSE06_eV": 2.31, "stable_charges": [1, 0], "transition_levels": [{"charges": "+1/0", "rests_on": "a hydrogen-like model with r²SCAN's band mass", "above_valence_band_eV": 2.16, "below_conduction_band_eV": 0.15, "kind": "shallow donor"}], "formation_energy_with_fermi_level_at_valence_band_top_eV": {"+1": 0.39, "0": 2.55}, "formation_energy_with_fermi_level_in_mid_gap_eV": 1.54, "growth_for_these_energies": {"favours_the_defect": "most", "chemical_potentials_from_elements_at_0_K_eV": {"Na": -0.5}, "in_equilibrium_with": ["solid NaGa₄ from the Materials Project", "solid GaP from the Materials Project", "solid Na₃AlP₂ from the Materials Project", "solid AlP from the Materials Project"]}}, "bader_charges": {"method": "Bader's partition of r²SCAN's density in our DFT code, on VASP's structures and spins, in units of e. They are usually much smaller than formal charges.", "by_the_cell's_charge": {"+1": {"guest": 0.78, "nearest_neighbours": [{"element": "Ga", "count": 1, "mean_charge": 0.85, "in_the_perfect_crystal": 0.93}, {"element": "Al", "count": 3, "mean_charge": 2.16, "in_the_perfect_crystal": 2.21}, {"element": "P", "count": 6, "mean_charge": -1.89, "in_the_perfect_crystal": -1.89}]}}}, "second_code": {"method": "Our DFT code repeated the stable states in r²SCAN as single points on VASP's structures and spins, with its own PAW files and its own energies of the elements. It then searched each for a lower electronic state, with the spin free and the atoms held. The structures, the band edges, any change in a larger supercell and any hydrogen-like estimate are taken from the first calculation, so those aren't checked.", "formation_energy_from_the_elements_in_mid_gap": {"VASP_eV": 1.0, "dft_eV": 1.05, "difference_as_percent": 4.4}, "search_by_charge": {"+1": "It found no state more than 0.05 eV lower."}}}, "HSE06": {"method": {"name": "HSE06 supercell at one k-point, with the atoms relaxed from where r²SCAN left them after a search in PBEsol, and corrected for its size, with r²SCAN's changes of energy in a larger supercell of 96 atoms", "program": "Our DFT code, after the semilocal runs in VASP 6.6.1, with our own scripts for the search, the relaxations and the size correction", "known_error": "As it's run here, against 9 measured levels of interstitials (all in Si or Ge), this method was 0.13 eV off on average, or 12% of the gap (28% at worst), where guessing mid-gap is 26% off. Any that it didn't find in the gap (2) count as at its edge. That missed our pass mark, since it lacked over a fifth of the levels. It gave no value for 1 more. The tests of the method as it's run here weren't blind: the calculation, and our rules for which values count, were refined after results on those cases had been seen, though nothing was fitted to them."}, "values": {"host_band_gap_eV": 2.31, "stable_charges": [1, 0], "transition_levels": [{"charges": "+1/0", "rests_on": "a hydrogen-like model with r²SCAN's band mass", "above_valence_band_eV": 2.16, "below_conduction_band_eV": 0.15, "kind": "shallow donor"}]}}, "DD-RSH-CAM": {"method": {"name": "DD-RSH-CAM supercell at one k-point, with the atoms relaxed from where r²SCAN left them after a search in PBEsol, and corrected for its size, with r²SCAN's changes of energy in a larger supercell of 96 atoms", "program": "Our DFT code, after the semilocal runs in VASP 6.6.1, with our own scripts for the search, the relaxations and the size correction", "known_error": "As it's run here, against 9 measured levels of interstitials (all in Si or Ge), this method was 0.23 eV off on average, or 20% of the gap (54% at worst), and mostly too high, where guessing mid-gap is 26% off. Any that it didn't find in the gap (2) count as at its edge. That missed our pass mark, since it lacked over a fifth of the levels. It gave no value for 1 more. The tests of the method as it's run here weren't blind: the calculation, and our rules for which values count, were refined after results on those cases had been seen, though nothing was fitted to them."}, "values": {"host_band_gap_eV": 2.46, "stable_charges": [1, 0], "transition_levels": [{"charges": "+1/0", "rests_on": "a hydrogen-like model with r²SCAN's band mass", "above_valence_band_eV": 2.31, "below_conduction_band_eV": 0.15, "kind": "shallow donor"}]}}}, "agreement": "The functionals r²SCAN, HSE06 and DD-RSH-CAM agree that this defect can turn positive (a donor level), and that it is stable at a charge of +1 and 0. A level counts here however deep it is, and needn't dope the crystal. The one level that can be compared is (+1/0): r²SCAN, HSE06 and DD-RSH-CAM make it shallow by the same hydrogen-like model, and differ by under 1% of the gap. These results aren't independent: the hybrids start from r²SCAN's structures and spins, or from each other's, and try no other charge, and r²SCAN takes HSE06's band edges.", "formation_energy_from_the_elements_in_mid_gap": {"about": "The guest comes from its element at 0 K, and any atom that it replaces returns to its own, so no compound limits their chemical potentials. The Fermi level is in the middle of HSE06's gap, and each method has its own lowest charge there. The elements have r²SCAN's structures and magnetic orders in each method, but for weak moments and moves worth under 0.05 eV, and any change that r²SCAN found in a larger supercell is added in each. Unless it's noted otherwise, the r²SCAN and rev-vdW-DF2 values are VASP's, shifted by our DFT code's difference from it on single points in r²SCAN. The HSE06 value comes from the same code and supercells as its levels, with no dispersion forces. The rev-vdW-DF2 value comes from single points in VASP on r²SCAN's structures and spins, at each charge within 0.5 eV of the lowest in r²SCAN. HSE06's and rev-vdW-DF2's formation energies haven't been checked against measurements.", "r²SCAN": {"program": "VASP, shifted towards our DFT code", "charge": 1, "energy_eV": 1.05}, "HSE06": {"program": "our DFT code", "charge": 1, "energy_eV": 1.18, "by_charge_with_fermi_level_at_valence_band_top_eV": {"+1": 0.02}}, "rev-vdW-DF2": {"program": "VASP, shifted towards our DFT code", "charge": 1, "energy_eV": 1.2}, "agreement": {"on_the_sign": "they agree", "spread_eV": 0.15, "spread_as_percent_of_the_mean_size": 13}}, "explaining_quantities": {"about": "These are for the first supercell, and the charges that came out stable, except those whose energy is only an estimate. Each functional relaxes from the last one's structure, and stops once it's predicted to gain under 8 meV more (16 in r²SCAN, after its first step), so distances may be a few hundredths of an Å off its own minimum, or still the last one's. One k-point can split bonds that should be equal, by as much as 6% for a soft centre in a narrow gap, and so a splitting of that size doesn't show a real distortion. A guest's move off its site may be false too. Orbitals are Kohn–Sham ones at the supercell's one k-point, which misses the band edges, and count from that functional's own valence-band top with no correction for the cell's charge, so they aren't transition levels. The nearest atoms needn't all be bonded.", "host_band_edges_on_r²SCAN's_structure_with_the_mean_potentials_aligned": {"r²SCAN": {"valence_band_top_eV": 0.0, "conduction_band_bottom_eV": 1.94}, "HSE06": {"valence_band_top_eV": -0.29, "conduction_band_bottom_eV": 2.02}}, "host_static_permittivity_in_r²SCAN_principal_values": [10.0, 10.0, 10.0], "r²SCAN": {"moments_and_shares": "within VASP's atomic spheres", "by_charge": {"+1": {"nearest_atoms_Å": {"Ga": [2.54], "Al": [2.57, 2.58, 2.58], "P": [2.74, 2.74, 2.74, 2.76, 2.76, 2.76]}, "largest_move_of_a_host_atom_Å": 0.2, "the_cell's_moment_μB": 0, "highest_filled_orbital": {"eV": -0.55, "percent_on_the_guest": 0}, "lowest_empty_orbital": {"eV": 2.24, "percent_on_the_guest": 0}}}}, "HSE06": {"moments_and_shares": "Hirshfeld's and Voronoi's, in our DFT code", "by_charge": {"+1": {"nearest_atoms_Å": {"Ga": [2.56], "Al": [2.59, 2.59, 2.59], "P": [2.73, 2.73, 2.73, 2.74, 2.74, 2.75]}, "largest_move_of_a_host_atom_Å": 0.22, "the_cell's_moment_μB": 0, "highest_filled_orbital": {"eV": -0.58, "percent_on_the_guest": 0}, "lowest_empty_orbital": {"eV": 2.63, "percent_on_the_guest": 0}}}}, "DD-RSH-CAM": {"moments_and_shares": "Hirshfeld's and Voronoi's, in our DFT code", "by_charge": {"+1": {"nearest_atoms_Å": {"Ga": [2.56], "Al": [2.59, 2.59, 2.59], "P": [2.72, 2.73, 2.73, 2.74, 2.74, 2.74]}, "largest_move_of_a_host_atom_Å": 0.22, "the_cell's_moment_μB": 0, "highest_filled_orbital": {"eV": -0.58, "percent_on_the_guest": 0}, "lowest_empty_orbital": {"eV": 2.81, "percent_on_the_guest": 0}}}}}, "structure": {"host": {"relaxed_in": "r²SCAN", "relaxed_by": "our DFT code", "cell": {"a": 5.473}, "sites": [["Ga", "1a", 0, 0, 0], ["Al", "3c", 0, 0.5, 0.5], ["P", "4e", 0.2502, 0.2502, 0.2502]], "starting_structure": "an ordered model of a disordered alloy, made by putting other elements into a structure from the Materials Project or the Crystallography Open Database and relaxing it with the learned potential PET-OMat"}, "defect_in_r²SCAN": {"supercell_vectors_Å": [[-5.473, -5.473, 5.473], [-5.473, 5.473, 5.473], [-5.473, 0.0, -10.945]], "the_16_nearest_atoms_from_the_guest_by_charge_Å": {"+1": [["Ga", 1.46, -1.47, -1.47], ["Al", -1.5, -1.46, 1.5], ["Al", 1.47, 1.5, 1.5], ["Al", -1.5, 1.5, -1.47], ["P", 2.74, 0.01, 0.03], ["P", -0.02, -2.74, 0.02], ["P", -0.04, 0.01, -2.74], ["P", 0.0, 0.01, 2.76], ["P", -2.76, 0.01, 0.01], ["P", -0.02, 2.76, 0.02], ["Al", 1.33, 1.37, -4.1], ["Al", -1.4, -4.09, -1.36], ["Al", 1.36, -4.09, 1.4], ["Al", 4.11, 1.38, -1.32], ["Al", 4.09, -1.36, 1.4], ["Al", -1.41, -1.36, -4.1]]}}}, "notes": {"on all the methods": ["Charges from +1 to −1 were calculated, in a supercell of 48 atoms whose images lie 9.5 Å apart. There, at one mean-value k-point, away from Γ, VASP relaxed 38 defect structures with PBEsol, and then, with r²SCAN, the best at each charge that the defect held. A relaxation stops, often at its first step in the second functional, once it is predicted to gain under 4 meV more in the first or 8 meV in the second (16 after its first step), and that gain is counted. One that runs out of steps may have up to 50 meV left. The size correction (after Kumagai and Oba) uses a static permittivity of 10.0. Of the structures in PBEsol, 24 began from random places, at a charge of +1. An earlier best structure at each such charge was also relaxed further in PBEsol, towards a tolerance of 0.2 meV. Where PBEsol left other forms near the best there, the lowest few were relaxed in r²SCAN too. That stage found no clearly lower state that is counted.", "Only its likeliest places and some random ones were calculated, so a lower one may have been missed.", "A guest that takes a host atom's site, and leaves that atom between the others, can count as this defect too, but the search often misses such forms. The values aren't compared with those of the two as separate defects, which may cost less.", "Only the nearest neighbours are listed, so longer bonds may be left out.", "Every value leaves out spin–orbit coupling, which in r²SCAN narrows the host's gap by 0.02 eV (1%).", "The host was relaxed with its symmetry kept. On a coarser k-mesh that both codes took, VASP's gap with the supercell's PAW files differs from our DFT code's in HSE06 by +0.003 eV (+0.1%), and in DD-RSH-CAM by +0.009 eV (+0.4%).", "DD-RSH-CAM's share of exact exchange comes from the electronic permittivity in r²SCAN, and wasn't made self-consistent. Fitted to the screening in the random-phase approximation on r²SCAN's bands, its inverse range is 1.24 Å⁻¹.", "The search can still miss a lower structure. In 91 settled defects of a random sample, twelve further random starting structures at each charge that they held lowered the least energy at some Fermi level by over 0.1 eV in 11, in r²SCAN's first supercell. The median of those falls was 0.4 eV (17% of the gap), and the largest 1.9 eV. Counting unstable charges too, 27 of 424 states fell by over 0.1 eV. This record's search had one more round than was tested there, and how often that still misses a structure wasn't measured.", "To scale any error here, 0.1 eV is 4.3% of this crystal's gap in HSE06. The tests and other runs of ours that the methods' notes cite mostly used earlier builds of the programs."], "on r²SCAN": ["Aligned by the mean electrostatic potential, HSE06's valence-band top lies 0.29 eV below r²SCAN's, and its conduction-band bottom 0.08 eV above r²SCAN's, whose gap is 1.94 eV with the supercell's settings. Unless it is said below, a deep level stays put while those edges move, so its depth changes by that edge's shift.", "With r²SCAN, VASP also relaxed the states that are stable or nearly so in a larger supercell, of 96 atoms whose images lie 13.4 Å apart, and corrected them likewise. That changed their energies by +0.01 eV at +1. The results include those changes, while the structures are the first cell's. Any other charge takes the change of the nearest one that was repeated. Counting from the valence-band top, the first cell alone gave (+1/0) shallow, about 0.15 eV from the conduction-band bottom by a hydrogen-like model.", "The level (+1/0) is shallow: no deeper state of its electron was found by a search that began in PBEsol, and a hydrogen-like model with a calculated band mass of 1.1 free-electron masses binds it by roughly 0.15 eV.", "At a charge of +1, it has 1 Ga at 2.54 Å, 3 Al at 2.58 Å and 6 P at 2.75 Å.", "These energies put the crystal 3 meV per atom above its competing phases of other formulas, which is within the functional's error, so it is taken as level with them, which narrows the chemical potentials' range or fixes them. From its element at 0 K, whatever else that would form, it costs 0.50 eV less.", "The chemical potentials rest on energies at 0 K in r²SCAN, by our DFT code, of the elements, the host and any competing phases, each relaxed within its symmetry and searched for lower magnetic states in small cells. Those phases were picked from lists of known and predicted crystals by earlier calculations and learned potentials' estimates, so one may have been missed. Unmeasured cells that seem to be only the host with a little of the guest weren't counted."], "on HSE06": ["Our DFT code then relaxed the perfect cell and two of the defect's structures in HSE06, on the same lattice. The perfect cell's atoms hardly moved. The valence-band top and the gap of 2.31 eV are HSE06's by our DFT code for the crystal's own cell, whose atoms were relaxed likewise, but on a k-mesh and with its symmetry kept. That hardly changed the gap.", "At each structure's end our DFT code searched for a lower electronic state, with the net spin free. The atoms were held in that search, so it can miss a state that is lower only once they have moved. For the states that count it found none more than 0.03 eV lower.", "With r²SCAN, VASP also relaxed the states that are stable or nearly so in a larger supercell, of 96 atoms whose images lie 13.4 Å apart, and corrected them likewise. That changed their energies by +0.01 eV at +1. HSE06 wasn't run in that cell, and its energies at those charges are given the same changes. Any other charge takes the change of the nearest one that was repeated.", "As the Fermi level rises through the gap, the defect's charge goes from +1 to 0. (+1/0) is shallow: no deeper state of its electron was found, and a hydrogen-like model with a calculated band mass of 1.1 free-electron masses binds it by roughly 0.15 eV. No negative state was found to be stable in the gap.", "Counting from the valence-band top, the study from r²SCAN's energies, in the same gap, has (+1/0) shallow, about 0.15 eV from the conduction-band bottom by a hydrogen-like model.", "At a charge of +1, it has 1 Ga at 2.56 Å, 3 Al at 2.59 Å and 6 P at 2.74 Å.", "In HSE06 some of the charge is in a band at a charge of 0, so that state is left out.", "The defect's own relaxation in HSE06 gained 0.01 eV at +1.", "These further numbers aren't settled. A state at a charge of 0 isn't counted, since some of the charge is in a band. If it is counted, then by HSE06's own states, at +1 and 0, (+1/0) lies 0.05 eV inside the conduction band. The energy of so spread an electron depends on the cell. At its one k-point, the perfect crystal's lowest empty level lies 0.44 eV above the conduction-band bottom, and the electron gains up to 0.13 eV by exchange with itself.", "A shallow level's depth isn't the hybrid's own, since the model takes the mass and permittivity that the study in r²SCAN used."], "on DD-RSH-CAM": ["Our DFT code then relaxed the perfect cell and two of the defect's structures in DD-RSH-CAM, on the same lattice. The perfect cell's atoms moved by up to 0.01 Å, which gained 0.01 eV, and the defect's structures were given the same moves beforehand. The valence-band top and the gap of 2.46 eV are DD-RSH-CAM's by our DFT code for the crystal's own cell, whose atoms were relaxed likewise, but on a k-mesh and with its symmetry kept. That widened the gap by 0.01 eV. DD-RSH-CAM's share of exact exchange falls from 100% at short range to 13% at long range, which is the inverse of the crystal's electronic permittivity, and is half way between at 0.4 Å.", "At each structure's end our DFT code searched for a lower electronic state, with the net spin free. The atoms were held in that search, so it can miss a state that is lower only once they have moved. For the states that count it found none more than 0.03 eV lower.", "With r²SCAN, VASP also relaxed the states that are stable or nearly so in a larger supercell, of 96 atoms whose images lie 13.4 Å apart, and corrected them likewise. That changed their energies by +0.01 eV at +1. DD-RSH-CAM wasn't run in that cell, and its energies at those charges are given the same changes. Any other charge takes the change of the nearest one that was repeated.", "As the Fermi level rises through the gap, the defect's charge goes from +1 to 0. (+1/0) is shallow: no deeper state of its electron was found, and a hydrogen-like model with a calculated band mass of 1.1 free-electron masses binds it by roughly 0.15 eV. No negative state was found to be stable in the gap.", "Counting from the valence-band top, the study from r²SCAN's energies, in HSE06's gap of 2.3 eV, has (+1/0) shallow, about 0.15 eV from the conduction-band bottom by a hydrogen-like model.", "At a charge of +1, it has 1 Ga at 2.56 Å, 3 Al at 2.59 Å and 6 P at 2.73 Å.", "In DD-RSH-CAM some of the charge is in a band at a charge of 0, so that state is left out.", "The defect's own relaxation in DD-RSH-CAM gained 0.01 eV at +1.", "These further numbers aren't settled. A state at a charge of 0 isn't counted, since some of the charge is in a band. If it is counted, then by DD-RSH-CAM's own states, at +1 and 0, (+1/0) lies 0.05 eV below the conduction-band bottom. The energy of so spread an electron depends on the cell. At its one k-point, the perfect crystal's lowest empty level lies 0.46 eV above the conduction-band bottom, and the electron gains up to 0.24 eV by exchange with itself.", "A shallow level's depth isn't the hybrid's own, since the model takes the mass and permittivity that the study in r²SCAN used."]}, "run_times": ["HSE06 single point, with a search for lower states, in our DFT code (48 atoms): 61 s on 8 vCPUs (AMD EPYC).", "HSE06 relaxation, with a search for lower states, in our DFT code, 3 runs (48 to 49 atoms): 26 to 250 s each on 8 vCPUs (AMD EPYC, Intel Xeon).", "HSE06 band edges of the host in our DFT code (8 atoms): 6 s on 16 vCPUs (AMD EPYC).", "HSE06 relaxation of the host's own cell in our DFT code (8 atoms): 13 s on 8 vCPUs (AMD EPYC).", "HSE06 band edges of the host in our DFT code (8 atoms): 11 s on 8 vCPUs (AMD EPYC).", "DD-RSH-CAM single point, with a search for lower states, in our DFT code (48 atoms): 70 s on 8 vCPUs (AMD EPYC).", "DD-RSH-CAM relaxation, with a search for lower states, in our DFT code, 3 runs (48 to 49 atoms): 40 to 164 s each on 8 vCPUs (AMD EPYC, Intel Xeon).", "DD-RSH-CAM band edges of the host in our DFT code (8 atoms): 5 s on 16 vCPUs (AMD EPYC).", "DD-RSH-CAM relaxation of the host's own cell in our DFT code (8 atoms): 17 s on 8 vCPUs (AMD EPYC).", "DD-RSH-CAM band edges of the host in our DFT code (8 atoms): 25 s on 8 vCPUs (Intel Xeon).", "HSE06 single point of a reference in our DFT code (1 atoms): 14 s on 8 vCPUs (AMD EPYC).", "r²SCAN single point, with a search for lower states, in our DFT code, 2 runs (48 to 49 atoms): 26 to 43 s each on 8 vCPUs (AMD EPYC, Intel Xeon).", "r²SCAN single point of a reference in our DFT code (1 atoms): 6 s on 8 vCPUs (AMD EPYC)."]}